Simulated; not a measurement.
{"formula": "NdP5", "space_group": "P2_1/m", "property": "surface energy and band edges", "of": {"face": "(1 1 0)", "terminations": ["P, with P at 0.66 Å and P at 0.88 Å beneath it as cut", "NdP, with P at 0.15 Å beneath it as cut"]}, "method": {"name": "r²SCAN on a slab, with HSE06 for the band edges that are marked so", "program": "our DFT code", "known_error": "In our tests on ten faces, ionisation energies were on average 0.4 eV off in HSE06 and 0.8 in r²SCAN, and up to 1.1 and 1.7 too low (MgO), and seven faces' affinities 0.3 and 0.4 eV off on average, and up to 0.9 and 1.2; the surface energy is untested."}, "notes": ["The band edges are the crystal's own, and leave out the face's states in the gap, which either side may hold.", "The cut breaks 11.9 Nd–P (3.04 to 3.09 Å) and 1.7 P–P (2.21 Å) bonds per nm², for the two new faces together.", "The slab's two sides differ, so its energy and stress are their means, and any pair of numbers is in the order of the terminations.", "The band edges leave out the 4f levels of Nd, which may really lie in the gap and set the ionisation energy or the affinity.", "The slab is bare and stoichiometric. A learned potential (PET-OMat) chose its cut and starting positions, from which r²SCAN relaxed it, with its middle held. A reconstruction may have been missed.", "The remaining notes are on the crystal's structure and ground state.", "Nd is calculated as trivalent, with its 4f electrons held in the core, so their moment and levels are left out. Its PAW file is pslibrary's, regenerated with an added f projector that was set by agreement with VASP."], "caution": "Some of these results are doubtful; see the notes after them.", "structure": {"cell": {"a": 5.06, "b": 9.58, "c": 5.471, "beta": 102.19}, "sites": [["Nd", "2e", 0.0084, 0.25, 0.3491], ["P", "2e", 0.2924, 0.25, 0.9011], ["P", "4f", 0.2946, 0.5303, 0.4014], ["P", "4f", 0.3858, 0.5901, 0.0481]], "relaxed_in": "r²SCAN", "starting_structure": "a calculated one from the Materials Project", "slab": {"atoms": 60, "thickness_A": 22.0, "surface_cell": {"a": 5.47, "b": 10.83, "gamma": 84.3}}}, "values": {"mean_surface_energy_J_per_m2": 0.73, "ionisation_energy_eV": [5.17, 4.45], "electron_affinity_eV": [5.0, 4.27], "ionisation_energy_hse06_eV": [5.41, 4.73], "electron_affinity_hse06_eV": [4.86, 4.18], "filled_surface_states_above_valence_top_eV": 0.21, "mean_tensile_surface_stress_averaged_over_directions_N_per_m": -0.3, "outer_atoms_move_out_from_slab_middle_A": [{"P": -0.98}, {"P": -0.05, "Nd": -1.04}]}, "ground_state": {"method": "r²SCAN", "program": "our DFT code", "energy_above_hull_meV_per_atom": 0, "magnetic_order_without_4f_moments": "none"}, "notes_on_the_results": {"notes": ["Relaxing moves Nd atoms by up to 1.4 Å, so the values are of a face that has rearranged, and may no longer end as it was cut.", "Another cut of this face gives 0.8 J/m², as the mean of its two sides.", "The remaining notes are on the crystal's structure and ground state.", "In r²SCAN, a gap as narrow as this crystal's is often half the real one, or less."]}, "run_times": {"this_property": ["The learned potential PET-OMat, first guess at the structure, which DFT may not use (12 atoms): 9 s on 4 vCPUs (AMD EPYC).", "The learned potential PET-OMat, screening and relaxations of candidate slabs, 3 runs (at most 128 atoms): from 63 s (1 face) to 6.4 min (14 faces) on 16 vCPUs (AMD EPYC), summing to 8.9 min.", "Our DFT code, r²SCAN relaxation in a fixed cell, 11 runs (cell with vacuum): from 26 s (24 atoms, 25 k-points, 6 steps) to 7.0 min (120 atoms, 14 k-points, 10 steps) on 16 vCPUs (AMD EPYC), summing to 21 min.", "Our DFT code, r²SCAN single point, 24 runs: from 10 s (24 atoms, 96 k-points) to 6.5 min (120 atoms, 30 k-points, cell with vacuum) on 16 vCPUs (AMD EPYC), summing to 31 min.", "Our DFT code, r²SCAN single point, 5 runs: from 14 s (12 atoms, 126 k-points) to 27 s (36 atoms, 6 k-points, cell with vacuum) on 4 vCPUs (AMD EPYC), summing to 1.8 min.", "Our DFT code, r²SCAN single point with band energies, 4 runs (cell with vacuum): from 53 s (60 atoms, 18 k-points, bands at 18 k-points) to 2.0 min (72 atoms, 18 k-points, bands at 22 k-points) on 16 vCPUs (AMD EPYC), summing to 5.7 min.", "Our DFT code, r²SCAN single point with band energies, 2 runs (12 atoms, bands at 1 k-point): 10 s (90 k-points) and 13 s (64 k-points) on 4 vCPUs (AMD EPYC).", "Our DFT code, HSE06 single point, 6 runs: from 2.5 min (12 atoms, 64 k-points) to 73 min (72 atoms, 4 k-points, cell with vacuum) on 16 vCPUs (AMD EPYC), summing to 1.9 h.", "Together these used 48 vCPU-hours.", "These runs were for 5 cuts of its faces together."]}}